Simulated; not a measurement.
{"formula": "La2MgIrO6", "space_group": "R-3", "property": "orbital make-up of the electronic states", "method": {"name": "r²SCAN, with Löwdin's projections of the states", "program": "our DFT code", "known_error": "In our tests on 61 crystals, our DFT code and VASP agreed within 0.05 eV on a centre and 1 point on a share nine times in ten, but another choice of orbitals often changes a share by 10 to 60% of itself, and typically moves a centre by 0.1 eV, or by 0.3 for an early metal's d and 0.7 for a metal's p."}, "notes": ["Our DFT code projects the states on free atoms' orbitals, made orthogonal by Löwdin's method, and our own script averages over energy, so counts and shares are approximate.", "A shell's centre is the mean energy of the middle 80% of its filled states, over all its element's atoms, and its marks are the means around their 10% and 90% points. Its count includes its share of the bonds, so a formally empty shell has one too.", "What a shell has below the lowest energy that is counted, as in the 2s bands of N, O and F, is left out, so its count can be short.", "Energies are from the Fermi level, and states are counted down to −12 eV. A shell may have gaps between its marks, so its centre is a mean and needn't be a level. Weight in a distant band can pull a mark far out, and the centre too.", "Densities of states are of both spins, and are converged to about 5%, except beside narrow peaks and in dips. Those at the Fermi level are averaged over about 0.1 eV, so beside a steep edge they take in its tail.", "The rest of the states lies in shells that aren't named, such as most elements' outer s, or in no orbital, as between the atoms. Most metals' empty p shells aren't projected on, so their neighbours' counts and shares take in part of that weight.", "The d shell of La is wide enough to take in part of the neighbours' states, so its weight in the filled states and at the Fermi level can be too high.", "The f shell of La is empty in the free atom, so its count is mixed in from other states, and its weight in the filled states and at the Fermi level depends much on the projection.", "These states are calculated without spin–orbit coupling, which would split Ir 5d.", "The remaining notes are on the crystal's structure and ground state.", "Without a U, r²SCAN can turn an insulating oxide or halide with moments into a metal.", "The magnetic orders were compared without spin–orbit coupling, which is strong on Ir, and can change which is lowest.", "r²SCAN can give a metal moments that are too large, or that the real one lacks, and can choose the wrong order."], "caution": "The crystal's structure or ground state is in some doubt; see the notes after the results.", "values": {"filled_shells": {"La 5d": {"electrons_per_atom": 1.2, "centre_eV": -4.3, "lower_mark_eV": -6.4, "upper_mark_eV": -1.8}, "La 4f": {"electrons_per_atom": 0.2, "centre_eV": -3.27, "lower_mark_eV": -5.6, "upper_mark_eV": -0.9}, "Ir 5d": {"electrons_per_atom": 6.6, "centre_eV": -3.68, "lower_mark_eV": -6.6, "upper_mark_eV": -0.3}, "O 2p": {"electrons_per_atom": 4.9, "centre_eV": -3.96, "lower_mark_eV": -6.4, "upper_mark_eV": -2.0}}, "states_at_the_fermi_level_per_eV_per_atom": 0.17, "mean_states_per_eV_per_atom_in_ranges_from_the_fermi_level": {"−1.5 to 0 eV": 0.33, "−0.3 to 0 eV": 0.32, "0 to 0.3 eV": 0.24, "0 to 1.5 eV": 0.067}, "shares_at_the_fermi_level_percent": {"Ir 5d": 58, "O 2p": 35, "La 5d": 3, "La 4f": 2, "the rest": 2}, "states_at_the_fermi_level_per_eV_per_atom_of_its_element": {"La 5d": 0.029, "La 4f": 0.013, "Ir 5d": 0.97, "O 2p": 0.098}}, "structure": {"cell": {"a": 5.669, "c": 13.288}, "sites": [["La", "6c", 0, 0, 0.2511], ["Mg", "3a", 0, 0, 0], ["Ir", "3b", 0, 0, 0.5], ["O", "18f", 0.0019, 0.4247, 0.2489]], "relaxed_in": "r²SCAN", "starting_structure": "a calculated one from the Alexandria database"}, "ground_state": {"method": "r²SCAN", "program": "our DFT code", "energy_above_hull_meV_per_atom": 7, "magnetic_order": "ferromagnetic", "kind_of_order_is_decided_in_this_method": false}, "notes_on_the_results": {"notes": ["Within 1.5 eV of the Fermi level the density of states, per eV and atom and averaged over about 0.1 eV, is highest (0.73) at −0.40 eV. It stays above half of that from −0.78 to −0.18 eV. Within 1.5 eV of the Fermi level it is lowest (0.000) at the upper end of that range.", "The remaining notes are on the crystal's structure and ground state.", "The crystal lies 7 meV per atom above another structure of this formula, one from the Materials Project in space group P2_1/c.", "The magnetic order is undecided, since the lowest states are too close to rank with confidence.", "A distortion to a lower symmetry strains the crystal by up to 1.0% and shifts atoms by up to 0.05 Å, which is averaged out in the structure that is given."]}, "run_times": {"this_property": ["Our DFT code, r²SCAN single point with density of states (10 atoms, 8×8×8 k-mesh, 14×14×14 k-mesh for the density of states, spin-polarised): 2.6 min on 16 vCPUs (AMD EPYC)."]}}